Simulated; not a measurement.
{"series": "Guests making the same hops into vacancies of amorphous Ru₄₆W₂₈N₂₆: hop 3, between sites of Ru", "what_changes": "the guest", "about": "These values are gathered from the members' own records, and the series may have further members that aren't given here. A pair of members is compared in the methods that have both. The methods disagree on it if two put it in opposite orders, each by more than any stated margin, and it's otherwise too close to tell if one is within that margin. Signs are counted likewise. A percentage is null where the mean size is within the margin. Agreement between methods doesn't show that they're right.", "quantities": [{"quantity": "the energy of putting the guest on that site, against both elements, in eV", "methods_and_checks": ["Plane-wave PAW DFT, on paths that a learned potential proposed, in cells of 100 to 120 atoms that learned potentials quenched. The other methods are single points on them, and PBEsol's and RPBE's are scaled to their own volumes. This sort of host hasn't been checked. In metallic glasses, changes between guests in the main method's mean activation over the host's own atom missed those in measured activation energies of diffusion by 105% of their size. Sites differ, and one guest's barriers in one host scatter by a median 60% of their mean."], "members": [{"member": "Li", "r²SCAN": 0.03, "PBEsol": 0.29, "RPBE": 0.08}, {"member": "Be", "r²SCAN": -0.41, "PBEsol": -0.23, "RPBE": -0.33}, {"member": "B", "note": "With no vacancy beside it, the guest slid 1.6 Å off the site.", "r²SCAN": -0.04, "PBEsol": 0.22, "RPBE": 0.11}, {"member": "Na", "r²SCAN": 2.2, "PBEsol": 2.62, "RPBE": 2.37}, {"member": "Mg", "r²SCAN": 0.17, "PBEsol": 0.43, "RPBE": 0.22}, {"member": "Al", "r²SCAN": -0.97, "PBEsol": -0.79, "RPBE": -0.88}, {"member": "Si", "r²SCAN": -0.71, "PBEsol": -0.76, "RPBE": -0.61}, {"member": "P", "r²SCAN": -0.4, "PBEsol": -0.47, "RPBE": -0.29}, {"member": "K", "r²SCAN": 5.18, "PBEsol": 5.3, "RPBE": 5.34}, {"member": "Ti", "r²SCAN": -1.6, "PBEsol": -1.47, "RPBE": -1.45}, {"member": "V", "r²SCAN": -1.03, "PBEsol": -0.94, "RPBE": -0.93}, {"member": "Cr"}, {"member": "Mn"}, {"member": "Fe"}, {"member": "Co"}, {"member": "Ni"}, {"member": "Cu", "r²SCAN": 0.52, "PBEsol": 0.62, "RPBE": 0.56}, {"member": "Zn", "r²SCAN": 0.24, "PBEsol": 0.36, "RPBE": 0.36}, {"member": "Ga", "r²SCAN": -0.17, "PBEsol": -0.04, "RPBE": 0.0}, {"member": "Ge", "r²SCAN": 0.13, "PBEsol": 0.07, "RPBE": 0.17}, {"member": "Y", "r²SCAN": 0.26, "PBEsol": 0.36, "RPBE": 0.24}, {"member": "Zr", "r²SCAN": -1.03, "PBEsol": -0.91, "RPBE": -0.98}, {"member": "Nb", "r²SCAN": -0.82, "PBEsol": -0.74, "RPBE": -0.79}, {"member": "Mo", "r²SCAN": -0.18, "PBEsol": -0.24, "RPBE": -0.21}, {"member": "Rh", "r²SCAN": -0.08, "PBEsol": -0.06, "RPBE": -0.06}, {"member": "Pd", "r²SCAN": 0.52, "PBEsol": 0.48, "RPBE": 0.49}, {"member": "Ag", "r²SCAN": 1.85, "PBEsol": 1.82, "RPBE": 1.81}, {"member": "In", "r²SCAN": 1.16, "PBEsol": 1.31, "RPBE": 1.33}, {"member": "Sn", "r²SCAN": 0.91, "PBEsol": 0.97, "RPBE": 0.98}, {"member": "Sb", "r²SCAN": 1.09, "PBEsol": 1.03, "RPBE": 1.08}, {"member": "La", "r²SCAN": 0.99, "PBEsol": 1.02, "RPBE": 0.96}, {"member": "Hf", "r²SCAN": -1.19, "PBEsol": -1.04, "RPBE": -1.08}, {"member": "Ta", "r²SCAN": -0.95, "PBEsol": -0.86, "RPBE": -0.9}, {"member": "W", "r²SCAN": -0.08, "PBEsol": -0.15, "RPBE": -0.12}, {"member": "Re", "r²SCAN": -0.05, "PBEsol": -0.07, "RPBE": -0.04}, {"member": "Ir", "r²SCAN": -0.08, "PBEsol": -0.06, "RPBE": -0.07}, {"member": "Pt", "r²SCAN": -0.01, "PBEsol": -0.01, "RPBE": -0.02}, {"member": "Au", "r²SCAN": 1.45, "PBEsol": 1.37, "RPBE": 1.39}]}, {"quantity": "the guest's binding to the vacancy, positive where they attract, in eV", "methods_and_checks": ["Plane-wave PAW DFT, on paths that a learned potential proposed, in cells of 100 to 120 atoms that learned potentials quenched. The other methods are single points on them, and PBEsol's and RPBE's are scaled to their own volumes. This sort of host hasn't been checked. In metallic glasses, changes between guests in the main method's mean activation over the host's own atom missed those in measured activation energies of diffusion by 105% of their size. Sites differ, and one guest's barriers in one host scatter by a median 60% of their mean."], "members": [{"member": "Li", "note": "The guest's places with and without the vacancy are 1.9 Å apart, so the difference between two sites would count as binding."}, {"member": "Be", "r²SCAN": 0.01, "PBEsol": 0.12, "RPBE": 0.06}, {"member": "B", "note": "Its record lists a doubt.", "r²SCAN": -0.03, "PBEsol": 0.02, "RPBE": -0.04}, {"member": "Na", "note": "The guest's places with and without the vacancy are 1.8 Å apart, so the difference between two sites would count as binding."}, {"member": "Mg", "note": "The guest's places with and without the vacancy are 1.8 Å apart, so the difference between two sites would count as binding."}, {"member": "Al", "r²SCAN": 0.35, "PBEsol": 0.45, "RPBE": 0.31}, {"member": "Si", "note": "Its record lists a doubt.", "r²SCAN": 0.26, "PBEsol": 0.31, "RPBE": 0.3}, {"member": "P", "note": "The pair falls from its start with hardly any barrier, so that is no resting place."}, {"member": "K", "note": "The guest's places with and without the vacancy are 1.6 Å apart, so the difference between two sites might count as binding."}, {"member": "Ti", "r²SCAN": 0.28, "PBEsol": 0.37, "RPBE": 0.26}, {"member": "V", "r²SCAN": -0.05, "PBEsol": 0.0, "RPBE": -0.03}, {"member": "Cr"}, {"member": "Mn"}, {"member": "Fe"}, {"member": "Co"}, {"member": "Ni"}, {"member": "Cu", "r²SCAN": 0.21, "PBEsol": 0.31, "RPBE": 0.21}, {"member": "Zn", "r²SCAN": 0.37, "PBEsol": 0.45, "RPBE": 0.37}, {"member": "Ga", "r²SCAN": 0.34, "PBEsol": 0.49, "RPBE": 0.37}, {"member": "Ge", "r²SCAN": 0.2, "PBEsol": 0.36, "RPBE": 0.23}, {"member": "Y", "note": "The guest's places with and without the vacancy are 1.7 Å apart, so the difference between two sites might count as binding."}, {"member": "Zr", "note": "The guest's places with and without the vacancy are 1.9 Å apart, so the difference between two sites would count as binding."}, {"member": "Nb", "r²SCAN": 0.29, "PBEsol": 0.35, "RPBE": 0.23}, {"member": "Mo", "r²SCAN": 0.06, "PBEsol": 0.04, "RPBE": 0.07}, {"member": "Rh", "note": "Its record lists a doubt.", "r²SCAN": 0.11, "PBEsol": 0.13, "RPBE": 0.11}, {"member": "Pd", "r²SCAN": 0.37, "PBEsol": 0.42, "RPBE": 0.34}, {"member": "Ag", "r²SCAN": 0.71, "PBEsol": 0.79, "RPBE": 0.65}, {"member": "In", "note": "The guest's places with and without the vacancy are 1.6 Å apart, so the difference between two sites might count as binding."}, {"member": "Sn", "note": "Its record lists a doubt.", "r²SCAN": 0.68, "PBEsol": 0.81, "RPBE": 0.63}, {"member": "Sb", "note": "Its record lists a doubt.", "r²SCAN": 0.47, "PBEsol": 0.62, "RPBE": 0.42}, {"member": "La", "note": "Its record lists a doubt.", "r²SCAN": 2.45, "PBEsol": 2.57, "RPBE": 2.16}, {"member": "Hf", "note": "The pair falls from its start with hardly any barrier, so that is no resting place."}, {"member": "Ta", "r²SCAN": 0.25, "PBEsol": 0.31, "RPBE": 0.21}, {"member": "W", "r²SCAN": 0.04, "PBEsol": 0.01, "RPBE": 0.05}, {"member": "Re", "r²SCAN": -0.08, "PBEsol": -0.06, "RPBE": -0.07}, {"member": "Ir", "note": "Its record lists a doubt.", "r²SCAN": 0.07, "PBEsol": 0.08, "RPBE": 0.07}, {"member": "Pt", "r²SCAN": 0.12, "PBEsol": 0.14, "RPBE": 0.08}, {"member": "Au", "r²SCAN": 0.65, "PBEsol": 0.68, "RPBE": 0.59}]}, {"quantity": "the hop's barrier, in eV", "methods_and_checks": ["Plane-wave PAW DFT, on paths that a learned potential proposed, in cells of 100 to 120 atoms that learned potentials quenched. The other methods are single points on them, and PBEsol's and RPBE's are scaled to their own volumes. This sort of host hasn't been checked. In metallic glasses, changes between guests in the main method's mean activation over the host's own atom missed those in measured activation energies of diffusion by 105% of their size. Sites differ, and one guest's barriers in one host scatter by a median 60% of their mean."], "members": [{"member": "Li", "note": "From both sites the guest relaxed to within 1 Å of one place, so it makes no hop between them."}, {"member": "Be", "note": "From both sites the guest relaxed to within 1 Å of one place, so it makes no hop between them."}, {"member": "B", "note": "From both sites the guest relaxed to within 1 Å of one place, so it makes no hop between them."}, {"member": "Na", "note": "From both sites the guest relaxed to within 1 Å of one place, so it makes no hop between them."}, {"member": "Mg", "note": "From both sites the guest relaxed to within 1 Å of one place, so it makes no hop between them."}, {"member": "Al", "note": "From both sites the guest relaxed to within 1 Å of one place, so it makes no hop between them."}, {"member": "Si", "note": "Its record lists a doubt.", "r²SCAN": 0.25, "PBEsol": 0.35, "RPBE": 0.29}, {"member": "P", "note": "The guest hardly rests at its start, as its path rises by under 0.05 eV, on the band or in the single points."}, {"member": "K", "note": "From both sites the guest relaxed to within 1 Å of one place, so it makes no hop between them."}, {"member": "Ti", "r²SCAN": 0.12, "PBEsol": 0.1, "RPBE": 0.19}, {"member": "V", "r²SCAN": 0.36, "PBEsol": 0.5, "RPBE": 0.55}, {"member": "Cr"}, {"member": "Mn"}, {"member": "Fe"}, {"member": "Co"}, {"member": "Ni"}, {"member": "Cu", "note": "From both sites the guest relaxed to within 1 Å of one place, so it makes no hop between them."}, {"member": "Zn", "note": "From both sites the guest relaxed to within 1 Å of one place, so it makes no hop between them."}, {"member": "Ga", "note": "From both sites the guest relaxed to within 1 Å of one place, so it makes no hop between them."}, {"member": "Ge", "note": "From both sites the guest relaxed to within 1 Å of one place, so it makes no hop between them."}, {"member": "Y", "note": "From both sites the guest relaxed to within 1 Å of one place, so it makes no hop between them."}, {"member": "Zr", "note": "From both sites the guest relaxed to within 1 Å of one place, so it makes no hop between them."}, {"member": "Nb", "r²SCAN": 0.27, "PBEsol": 0.23, "RPBE": 0.35}, {"member": "Mo", "r²SCAN": 0.55, "PBEsol": 0.57, "RPBE": 0.63}, {"member": "Ru", "r²SCAN": 1.18, "PBEsol": 1.12, "RPBE": 1.26}, {"member": "Rh", "note": "Its record lists a doubt.", "r²SCAN": 0.96, "PBEsol": 0.91, "RPBE": 1.04}, {"member": "Pd", "note": "From both sites the guest relaxed to within 1 Å of one place, so it makes no hop between them."}, {"member": "Ag", "note": "From both sites the guest relaxed to within 1 Å of one place, so it makes no hop between them."}, {"member": "In", "note": "From both sites the guest relaxed to within 1 Å of one place, so it makes no hop between them."}, {"member": "Sn", "note": "Its record lists a doubt."}, {"member": "Sb", "note": "Its record lists a doubt.", "r²SCAN": 0.16, "PBEsol": 0.06, "RPBE": 0.17}, {"member": "La", "note": "From both sites the guest relaxed to within 1 Å of one place, so it makes no hop between them."}, {"member": "Hf", "note": "The guest hardly rests at its start, as its path rises by under 0.05 eV, on the band or in the single points."}, {"member": "Ta", "r²SCAN": 0.37, "PBEsol": 0.3, "RPBE": 0.43}, {"member": "W", "PBEsol": 0.68, "RPBE": 0.75}, {"member": "Re", "r²SCAN": 1.17, "PBEsol": 1.19, "RPBE": 1.2}, {"member": "Ir", "note": "Its record lists a doubt.", "r²SCAN": 1.25, "PBEsol": 1.2, "RPBE": 1.32}, {"member": "Pt", "note": "From both sites the guest relaxed to within 1 Å of one place, so it makes no hop between them."}, {"member": "Au", "note": "From both sites the guest relaxed to within 1 Å of one place, so it makes no hop between them."}]}, {"quantity": "the energy of forming the vacancy beside the guest and making the hop, over that for the host's own atom, in eV", "methods_and_checks": ["Plane-wave PAW DFT, on paths that a learned potential proposed, in cells of 100 to 120 atoms that learned potentials quenched. The other methods are single points on them, and PBEsol's and RPBE's are scaled to their own volumes. This sort of host hasn't been checked. In metallic glasses, changes between guests in the main method's mean activation over the host's own atom missed those in measured activation energies of diffusion by 105% of their size. Sites differ, and one guest's barriers in one host scatter by a median 60% of their mean."], "members": [{"member": "Li", "note": "From both sites the guest relaxed to within 1 Å of one place, so it makes no hop between them."}, {"member": "Be", "note": "From both sites the guest relaxed to within 1 Å of one place, so it makes no hop between them."}, {"member": "B", "note": "From both sites the guest relaxed to within 1 Å of one place, so it makes no hop between them."}, {"member": "Na", "note": "From both sites the guest relaxed to within 1 Å of one place, so it makes no hop between them."}, {"member": "Mg", "note": "From both sites the guest relaxed to within 1 Å of one place, so it makes no hop between them."}, {"member": "Al", "note": "From both sites the guest relaxed to within 1 Å of one place, so it makes no hop between them."}, {"member": "Si", "note": "Its record lists a doubt.", "r²SCAN": -1.18, "PBEsol": -1.08, "RPBE": -1.27}, {"member": "P", "note": "The guest hardly rests at its start, as its path rises by under 0.05 eV, on the band or in the single points."}, {"member": "K", "note": "From both sites the guest relaxed to within 1 Å of one place, so it makes no hop between them."}, {"member": "Ti", "r²SCAN": -1.33, "PBEsol": -1.39, "RPBE": -1.33}, {"member": "V", "r²SCAN": -0.77, "PBEsol": -0.61, "RPBE": -0.68}, {"member": "Cr"}, {"member": "Mn"}, {"member": "Fe"}, {"member": "Co"}, {"member": "Ni"}, {"member": "Cu", "note": "From both sites the guest relaxed to within 1 Å of one place, so it makes no hop between them."}, {"member": "Zn", "note": "From both sites the guest relaxed to within 1 Å of one place, so it makes no hop between them."}, {"member": "Ga", "note": "From both sites the guest relaxed to within 1 Å of one place, so it makes no hop between them."}, {"member": "Ge", "note": "From both sites the guest relaxed to within 1 Å of one place, so it makes no hop between them."}, {"member": "Y", "note": "From both sites the guest relaxed to within 1 Å of one place, so it makes no hop between them."}, {"member": "Zr", "note": "From both sites the guest relaxed to within 1 Å of one place, so it makes no hop between them."}, {"member": "Nb", "r²SCAN": -1.19, "PBEsol": -1.24, "RPBE": -1.14}, {"member": "Mo", "r²SCAN": -0.69, "PBEsol": -0.59, "RPBE": -0.7}, {"member": "Rh", "note": "Its record lists a doubt.", "r²SCAN": -0.32, "PBEsol": -0.34, "RPBE": -0.33}, {"member": "Pd", "note": "From both sites the guest relaxed to within 1 Å of one place, so it makes no hop between them."}, {"member": "Ag", "note": "From both sites the guest relaxed to within 1 Å of one place, so it makes no hop between them."}, {"member": "In", "note": "From both sites the guest relaxed to within 1 Å of one place, so it makes no hop between them."}, {"member": "Sn", "note": "Its record lists a doubt.", "r²SCAN": -1.77, "PBEsol": -1.84, "RPBE": -1.8}, {"member": "Sb", "note": "Its record lists a doubt.", "r²SCAN": -1.49, "PBEsol": -1.67, "RPBE": -1.51}, {"member": "La", "note": "From both sites the guest relaxed to within 1 Å of one place, so it makes no hop between them."}, {"member": "Hf", "note": "The guest hardly rests at its start, as its path rises by under 0.05 eV, on the band or in the single points."}, {"member": "Ta", "r²SCAN": -1.07, "PBEsol": -1.13, "RPBE": -1.04}, {"member": "W", "r²SCAN": -0.55, "PBEsol": -0.45, "RPBE": -0.56}, {"member": "Re", "r²SCAN": 0.08, "PBEsol": 0.13, "RPBE": 0.02}, {"member": "Ir", "note": "Its record lists a doubt.", "r²SCAN": 0.0, "PBEsol": 0.01, "RPBE": -0.01}, {"member": "Pt", "note": "From both sites the guest relaxed to within 1 Å of one place, so it makes no hop between them."}, {"member": "Au", "note": "From both sites the guest relaxed to within 1 Å of one place, so it makes no hop between them."}]}]}